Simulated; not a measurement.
{"formula": "Cu2HgSiS4", "space_group": "Pmn2_1", "property": "Seebeck coefficient against doping and temperature", "of": {"carriers": "electrons"}, "method": {"name": "Boltzmann equation at a constant relaxation time, on HSE06's bands with spin–orbit coupling, as our own script fitted them to its levels and r²SCAN's", "program": "The DFT code and BoltzTraP2 26.3.1", "known_error": "In our tests on 16 doped crystals with gaps under 1 eV in r²SCAN, it missed 66 measured coefficients by 20 μV/K in the median, and nine in ten by under 70."}, "notes": ["BoltzTraP2 interpolated the bands from 147 k-points that symmetry leaves distinct, and misses further points near the edges by about 2 meV.", "Each mass is that of one parabolic band with as many electrons and the same conductivity or Seebeck coefficient.", "The values without an axis are for grains of all orientations side by side.", "While one sign of carrier conducts, the coefficient depends on how the relaxation time changes with energy, and not on its length. The second set of values has scattering in proportion to the density of states, which in doped crystals missed measurements by more, nearly always falling short, and sometimes had the wrong sign.", "Doping only moves the Fermi level in the static crystal's bands, which is crude at 10²¹ per cm³. Phonon drag and polarons are left out, and whether the crystal can be so doped or so heated isn't calculated.", "The remaining notes are on the crystal's structure and ground state.", "r²SCAN puts Cu's and Ag's filled d levels too high, so such a compound's gap is typically 0.6 to 1.1 eV too narrow, and can close."], "caution": "Some of these results are doubtful; see the notes after them.", "structure": {"cell": {"a": 7.611, "b": 6.447, "c": 6.267}, "sites": [["Cu", "4b", 0.2489, 0.1734, 0], ["Hg", "2a", 0, 0.3479, 0.4949], ["Si", "2a", 0, 0.6812, 0.0056], ["S", "2a", 0, 0.3575, 0.0894], ["S", "2a", 0, 0.7117, 0.6648], ["S", "4b", 0.2228, 0.8407, 0.1362]], "relaxed_in": "r²SCAN", "starting_structure": "a calculated one from the Materials Project"}, "values": {"net_doping_per_cm3": [1e+18, 1e+19, 1e+20, 1e+21], "seebeck_coefficient_microvolt_per_K": {"300 K": [-311, -136, -39, null], "600 K": [-406, -216, -78, null], "900 K": [-467, -274, -120, null]}, "seebeck_coefficient_with_scattering_by_density_of_states_microvolt_per_K": {"300 K": [-257, -93, -11, null], "600 K": [-346, -160, -28, null], "900 K": [-399, -206, -48, null]}, "seebeck_coefficient_by_axis_microvolt_per_K": {"a": {"300 K": [-314, -139, -42, null], "600 K": [-412, -223, -86, null], "900 K": [-478, -286, -137, null]}, "b": {"300 K": [-308, -132, -33, null], "600 K": [-398, -208, -65, null], "900 K": [-452, -258, -96, null]}, "c": {"300 K": [-310, -135, -37, null], "600 K": [-403, -214, -74, null], "900 K": [-461, -268, -108, null]}}, "conductivity_over_relaxation_time_1e18_per_ohm_m_s": {"300 K": [0.11, 1.1, 8.5, null], "600 K": [0.1, 1.0, 8.1, null], "900 K": [0.094, 0.92, 7.6, null]}, "conductivity_over_relaxation_time_by_axis_1e18_per_ohm_m_s": {"a": {"300 K": [0.14, 1.4, 12, null], "600 K": [0.14, 1.3, 12, null], "900 K": [0.13, 1.3, 11, null]}, "b": {"300 K": [0.079, 0.74, 5.0, null], "600 K": [0.069, 0.66, 4.7, null], "900 K": [0.059, 0.57, 4.2, null]}, "c": {"300 K": [0.12, 1.1, 8.4, null], "600 K": [0.11, 1.0, 8.0, null], "900 K": [0.094, 0.92, 7.3, null]}}, "undoped_seebeck_coefficient_microvolt_per_K": {"900 K": -618}, "undoped_seebeck_coefficient_with_scattering_by_density_of_states_microvolt_per_K": {"900 K": -908}, "undoped_seebeck_coefficient_by_axis_microvolt_per_K": {"a": {"900 K": -580}, "b": {"900 K": -637}, "c": {"900 K": -660}}, "undoped_conductivity_over_relaxation_time_1e18_per_ohm_m_s": {"900 K": 0.00024}, "undoped_conductivity_over_relaxation_time_by_axis_1e18_per_ohm_m_s": {"a": {"900 K": 0.00033}, "b": {"900 K": 0.00015}, "c": {"900 K": 0.00024}}, "undoped_carriers_of_each_sign_per_cm3": {"900 K": 2100000000000000.0}, "fermi_level_above_the_conduction_band_bottom_eV": {"300 K": [-0.02, 0.06, 0.27, null], "600 K": [-0.11, 0.02, 0.26, null], "900 K": [-0.22, -0.03, 0.23, null]}, "conductivity_mass_in_electron_masses": {"300 K": [0.25, 0.26, 0.33, null], "600 K": [0.27, 0.28, 0.35, null], "900 K": [0.3, 0.31, 0.37, null]}, "seebeck_mass_in_electron_masses": {"300 K": [0.24, 0.25, 0.28, null], "600 K": [0.25, 0.26, 0.29, null], "900 K": [0.27, 0.28, 0.32, null]}, "highest_power_factor_over_relaxation_time_1e10_W_per_m_K2_s": {"300 K": 2.0, "600 K": 6.7, "900 K": 19}, "doping_at_that_power_factor_per_cm3": {"300 K": 1e+19, "600 K": 4e+20, "900 K": 5e+20}, "seebeck_coefficient_at_that_power_factor_microvolt_per_K": {"300 K": -134, "600 K": -55, "900 K": -89}, "with_a_coefficient_of_at_least_100_microvolt_per_K": {"highest_power_factor_over_relaxation_time_1e10_W_per_m_K2_s": {"600 K": 5.5, "900 K": 12}, "doping_at_that_power_factor_per_cm3": {"600 K": 3e+19, "900 K": 2e+20}, "seebeck_coefficient_at_that_power_factor_microvolt_per_K": {"600 K": -133, "900 K": -100}}, "gap_of_these_bands_eV": 1.64}, "ground_state": {"method": "r²SCAN", "program": "dft", "energy_above_hull_meV_per_atom": 0, "magnetic_order": "none"}, "notes_on_the_results": {"notes": ["The bands are r²SCAN's, corrected by a fit to HSE06's own levels at 38 k-points. Near the edges the fit misses a point that is left out of it by about 7 meV, on average.", "The bands have a gap of 1.64 eV, against a gap of 0.73 eV in r²SCAN with spin–orbit coupling.", "Within 0.3 eV of their bottom, the conduction bands have minima at Γ (one valley).", "The undoped values hang on the gap, and the coefficient above all on the assumption that electrons and holes have the same relaxation time. At 900 K they hold only for a perfect crystal, since a real one's defects can outnumber so few carriers. At 900 K the coefficient can be tens of μV/K off, since the sums count no state over 18 kT from the Fermi level. At 300 and 600 K the gap is too wide for the sums to give them.", "A null Seebeck coefficient at one doping is where the Fermi level would lie over 0.5 eV beyond the gap, which wasn't calculated.", "The highest power factor is sought among the dopings of 10¹⁷ to 10²¹ per cm³ that give the coefficient the carriers' own sign, and leave the Fermi level within 0.5 eV of the gap. At 600 and 900 K it is still rising at one of those limits. At 600 and 900 K its coefficient is under 100 μV/K in size, so the carriers' own conduction of heat would leave a poor thermoelectric."]}, "run_times": {"this_property": ["r²SCAN+SOC single point with band energies, 7 runs (16 atoms, 72 k-points): from 47 s (bands at 8 k-points) to 4.2 min (bands at 76 k-points) on 16 vCPUs, summing to 14 min.", "Gaussian-process model of a hybrid's correction to the bands, 3 runs: 1 to 2 s each on 4 vCPUs (AMD EPYC), summing to 4 s.", "HSE06+SOC single point with band energies, 5 runs (16 atoms, 3×3×3 k-mesh, bands at 6 k-points, light settings): 3.2 to 10 min each on 32 vCPUs, summing to 33 min.", "BoltzTraP2, band interpolation and Boltzmann transport (16 atoms, 20 bands, 147 irreducible k-points): 7 s on 4 vCPUs (AMD EPYC).", "BoltzTraP2, band interpolation and search for valleys (16 atoms, 20 bands, 147 irreducible k-points): 5 s on 4 vCPUs (AMD EPYC).", "Together these used 21 vCPU-hours."]}}